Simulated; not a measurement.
{"formula": "RbKSe3", "space_group": "Cmc2_1", "property": "spin–orbit splittings at the band edges", "method": {"name": "r²SCAN with spin–orbit coupling", "program": "dft", "known_error": "In our tests on 11 semiconductors with no atom heavier than tellurium, r²SCAN's split-off energies were typically 5% under the measured ones (in Carrier and Wei, arXiv:cond-mat/0403409), while its gaps are usually too narrow, and its spin splittings have had only one test against measurement (Sakano et al., arXiv:1205.3005)."}, "notes": ["The bands, and so the gap, were made self-consistent with spin–orbit coupling, with no atom moved.", "Coordinates of k are in the reciprocal axes of the conventional cell."], "caution": "The crystal's structure or ground state is in some doubt; see the notes after the results.", "structure": {"cell": {"a": 7.789, "b": 10.443, "c": 7.707}, "sites": [["Rb", "4a", 0, 0.0753, 0], ["K", "4a", 0, 0.4008, 0.2178], ["Se", "4a", 0, 0.2899, 0.6597], ["Se", "8b", 0.2378, 0.3367, 0.845]], "relaxed_in": "r²SCAN+rVV10", "starting_structure": "a calculated one, made by putting other elements into a structure from the Materials Project or the Crystallography Open Database and relaxing it with the learned potential PET-OMat"}, "values": {"r²SCAN_gap_without_the_coupling_eV": 1.02, "r²SCAN_gap_with_the_coupling_eV": 1.01, "valence_top_at": "near k = (0.65, 0.02, 0)", "conduction_bottom_at": "zone-boundary point k = (0, 1, 0)", "valence_spin_splitting_meV": 8, "conduction_spin_splitting_meV": 0, "conduction_spin_splitting_coefficient_α_eV_Å": "under 0.05"}, "ground_state": {"method": "r²SCAN+rVV10", "program": "dft", "energy_above_hull_meV_per_atom": 0, "magnetic_order": "none"}, "notes_on_the_results": {"notes": ["Without the coupling, neither edge is a threefold level that lies clear of the other bands, so no split-off energy is given.", "Spins at the valence edge: the band's two branches lie 7.7 meV apart. The edge is a valley away from the k-points at which time reversal makes them meet, so it has no linear coefficient. Of such points the band comes nearest to the edge at the zone-boundary point k = (0.5, 0.5, 0), 19 meV lower, near which its branches part by 2αk, with α of 0.05 eV Å roughly along [1 0 0] and under 0.05 across it.", "Spins at the conduction edge: the band's two branches lie within 1 meV of each other. Near the zone-boundary point k = (0, 1, 0) they have no splitting that is linear in k, or one with a coefficient under 0.05 eV Å. The fit gives about 0.028, which is too small to be resolved here.", "The remaining notes are on the crystal's structure and ground state.", "At its size, the gap in r²SCAN+rVV10 is typically 20 to 40% too narrow, by our tests, and can be under half the real one."]}, "run_times": {"this_property": ["r²SCAN single point, 2 runs (10 atoms): 11 s (128 k-points) and 13 s (36 k-points) on 4 vCPUs.", "r²SCAN single point with band energies, 3 runs (10 atoms, 36 k-points): from 18 s (bands at 17 k-points) to 32 s (bands at 53 k-points) on 4 vCPUs (Intel Xeon), summing to 74 s.", "r²SCAN+SOC single point with band energies (10 atoms, 36 k-points, with a search for the band edges over many further k-points): 29 s on 16 vCPUs (AMD EPYC).", "Together these used 14 vCPU-minutes."]}}